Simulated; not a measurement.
{"formula": "Cs4GeSiS6", "space_group": "Cm", "property": "relaxed structure and formation energy", "method": {"name": "r²SCAN+rVV10", "program": "dft"}, "notes": ["The hull is built from a list of measured and predicted phases of these elements, in the same method. Most of those were relaxed by a learned potential and then loosely by DFT, which in a few left the potential's cell as it was.", "A label such as Cs1 counts that element's sites, in the structure's order.", "The gap in r²SCAN+rVV10 is typically 20 to 30% too narrow, by our tests."], "values": {"formation_energy_eV_per_atom": -1.259, "energy_above_hull_meV_per_atom": 1, "cohesive_energy_eV_per_atom": 3.8, "band_gap_eV": 2.94, "gap_is_direct": false, "least_direct_gap_eV": 2.96, "density_g_per_cm3": 3.47, "volume_Å3_per_atom": 32.92, "magnetic_order": "none", "dimensions_of_bonding": 3, "is_polar": true, "nearest_neighbours_Å": {"Si–S": 2.07, "Ge–S": 2.16, "Cs–S": 3.42}, "neighbours": {"Cs1 and Cs2": "7 S at 3.42 to 3.63 Å", "Cs3": "7 S at 3.49 to 3.94 Å [2 more S at 4.36 Å]", "Cs4": "7 S at 3.49 to 3.85 Å [2 more S at 4.41 Å]", "Ge": "4 S (2 at 2.16 and 2 at 2.30 Å) [GeS₄ tetrahedron, angles 91 to 117°]", "Si": "4 S (1 at 2.07, 1 at 2.08 and 2 at 2.21 Å) [SiS₄ tetrahedron, angles 96 to 116°]", "S1 and S2": "1 Si at 2.07 to 2.08 Å and 5 Cs at 3.44 to 3.71 Å", "S3 and S4": "1 Ge at 2.16 Å and 5 Cs at 3.42 to 3.60 Å", "S5": "1 Si at 2.21 Å, 1 Ge at 2.30 Å (Si–S–Ge 87°) and 4 Cs at 3.58 to 3.94 Å"}, "shortest_distances_of_other_pairs_Å": {"Ge–Si": 3.09}, "lowest_mixture_of_other_formulas": [{"formula": "Cs2GeS3", "space_group": "C2/m", "share_of_atoms": 0.5, "formation_energy_eV_per_atom": -1.163, "structure_is_by_analogy": true}, {"formula": "Cs2SiS3", "space_group": "C2/m", "share_of_atoms": 0.5, "formation_energy_eV_per_atom": -1.355, "structure_is_from": "the Materials Project"}], "energy_above_that_mixture_meV_per_atom": 1}, "structure": {"cell": {"a": 13.625, "b": 7.14, "c": 9.872, "beta": 124.65}, "sites": [["Cs", "2a", 0, 0, 0], ["Cs", "2a", 0.1582, 0, 0.7144], ["Cs", "2a", 0.3754, 0, 0.5399], ["Cs", "2a", 0.7778, 0, 0.1707], ["Ge", "2a", 0.6909, 0, 0.536], ["Si", "2a", 0.4634, 0, 0.1798], ["S", "2a", 0.2945, 0, 0.1338], ["S", "2a", 0.4687, 0, 0.9739], ["S", "2a", 0.6854, 0, 0.7499], ["S", "2a", 0.8651, 0, 0.5794], ["S", "4b", 0.0721, 0.2699, 0.3511]], "relaxed_in": "r²SCAN+rVV10", "before_relaxation": {"source": "a calculated one from the Open Quantum Materials Database", "space_group": "P1", "cell": {"a": 7.275, "b": 7.82, "c": 8.948, "alpha": 73.83, "beta": 68.08, "gamma": 64.93}, "sites": [["Cs", "1a", 0, 0, 0], ["Cs", "1a", 0.167, 0.3982, 0.2819], ["Cs", "1a", 0.42, 0.76, 0.4468], ["Cs", "1a", 0.7498, 0.6361, 0.8303], ["Ge", "1a", 0.4607, 0.2515, 0.8161], ["Si", "1a", 0.7082, 0.1433, 0.4658], ["S", "1a", 0.2719, 0.5473, 0.8564], ["S", "1a", 0.3829, 0.1644, 0.6249], ["S", "1a", 0.4685, 0.0363, 0.0314], ["S", "1a", 0.7016, 0.3483, 0.258], ["S", "1a", 0.798, 0.224, 0.6417], ["S", "1a", 0.8915, 0.8605, 0.4238]]}}, "notes_on_the_results": {"notes": ["DFT reaches this structure both by itself and after a learned potential has taken the relaxation's first steps. No distortion of lower symmetry was looked for, except any that an order of spins or orbitals brings, so the crystal may be unstable against one.", "The crystal's relaxation began in space group P1 with 12 atoms in the primitive cell, and ended within 0.03 Å of the higher symmetry of space group Cm.", "Through its 4 S, Ge shares an edge with 1 Si. Through its 4 S, Si shares an edge with 1 Ge. That count leaves out Cs.", "The formation energy is relative to bcc Cs, diamond Ge, diamond Si and orthorhombic S₈.", "No other structure of this formula was found to lie lower.", "No moments survive from a start with parallel spins.", "The band gap is indirect, from Γ to the zone-boundary point k = (1, 0, −0.5). The least direct gap lies at the zone-boundary point k = (1, 0, −0.5). Here k is in the reciprocal axes of the conventional cell."], "on_the_method": {"known_error": "On compounds with a large volume per atom in our tests, it missed measured formation enthalpies by 0.06 eV per atom and volumes by 1.7% on average. Its competing phases and elements may have used any of our builds. Put on one zero, their energies agreed within 0.13 meV per atom in nine of ten, but about one magnetic run in fifty ended in another state."}}, "run_times": {"relaxation_and_ground_state": ["The learned potential PET-MAD, first guess at the structure, which DFT may not use (12 atoms): 16 s on 4 vCPUs (Intel Xeon).", "r²SCAN+rVV10 single point, 2 runs (12 atoms, 36 k-points, spin-polarised): 8 to 14 s each on 16 vCPUs.", "r²SCAN+rVV10 relaxation, 4 runs (12 atoms): from 9 s (18 k-points, 7 steps) to 14 s (36 k-points, 8 steps) on 16 vCPUs (AMD EPYC), summing to 45 s.", "r²SCAN+rVV10 single point with band energies, 3 runs (12 atoms, 36 k-points): from 6 s (bands at 15 k-points) to 13 s (bands at 105 k-points) on 16 vCPUs (AMD EPYC), summing to 29 s.", "Together these used 27 vCPU-minutes."]}}